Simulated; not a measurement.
{"formula": "Pd8Ga2Sn", "space_group": "Immm", "property": "plasma frequency and Fermi velocity", "method": {"name": "r²SCAN", "program": "The DFT code and BoltzTraP2 26.3.1", "known_error": "In our tests on 28 metals, its plasma frequencies missed the measured ones by 13% in the median and were mostly too high, most of all in the magnets Fe and FeSn, at 1.7 and 2.6 times the measured."}, "notes": ["BoltzTraP2 interpolated the bands from 1513 irreducible k-points. The sums over the Fermi surface are at 300 K, without spin–orbit coupling. The plasma frequency is Drude's, unscreened. All electrons are taken to have one mean free path λ, which isn't calculated. Correlations that make electrons heavier are left out."], "structure": {"cell": {"a": 4.067, "b": 6.927, "c": 12.133}, "sites": [["Pd", "4g", 0, 0.3031, 0], ["Pd", "4i", 0, 0, 0.1506], ["Pd", "8l", 0, 0.2229, 0.3361], ["Ga", "4j", 0.5, 0, 0.3161], ["Sn", "2b", 0, 0.5, 0.5]], "relaxed_in": "r²SCAN", "starting_structure": "a calculated one from the Alexandria database"}, "values": {"plasma_frequency_eV": 5.27, "rms_fermi_velocity_1e5_m_per_s": 7.28, "resistivity_times_mean_free_path_1e-16_ohm_m2": 13.5, "lowest_plasma_frequency_eV": 5.0, "highest_plasma_frequency_eV": 5.7, "resistivity_times_mean_free_path_along_best_axis_1e-16_ohm_m2": 11.4, "resistivity_times_mean_free_path_along_worst_axis_1e-16_ohm_m2": 14.8}, "ground_state": {"method": "r²SCAN", "program": "dft", "energy_above_hull_meV_per_atom": 34, "magnetic_order": "none"}, "notes_on_the_results": {"notes": ["The plasma frequency is 5.70 eV along b, 5.09 along a and 5.00 along c, with a root mean square of 5.27. On their own k-mesh, these sums have 0.31 states per eV and atom at the Fermi level.", "The resistivity times λ is 11.4 × 10⁻¹⁶ Ω m² along b, 14.8 along a and 14.8 along c, with a harmonic mean of 13.5."]}, "run_times": {"this_property": ["r²SCAN single point with band energies, 8 runs (11 atoms, 300 k-points): from 12 s (bands at 93 k-points) to 54 s (bands at 757 k-points) on 16 vCPUs, summing to 4.1 min.", "BoltzTraP2, band interpolation and Boltzmann transport, 4 runs (11 atoms, 6 bands): from 7 s (93 irreducible k-points) to 17 s (1,513 irreducible k-points) on 4 vCPUs (AMD EPYC), summing to 41 s.", "Together these used 69 vCPU-minutes."]}}